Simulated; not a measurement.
{"step": "Ti(CH3)2Cp2* → Ti(CH3)Cp2* + CH3*", "abbreviations": {"Cp": "cyclopentadienyl, C5H5"}, "face": "C54-TiSi₂(111)", "about": "Part of a network of reactions for the thermal atomic layer deposition of TiSi2 on itself. The slab was cut from the crystal at rev-vdW-DF2's lattice (a = 4.805, b = 8.267, c = 8.541 Å), and is 6.9 Å thick, with its lowest 42% of atoms held and Si outermost. In rev-vdW-DF2 it had the lowest surface energy of 26 endings of 9 low-index faces that aren't polar, each in its smallest cell, at chemical potentials midway between those of the film's equilibria with its two neighbouring solids. In rev-vdW-DF2's tests of this slab with Cl, CO and an adatom, a finer k-mesh than the energies' moved an energy of adsorption by up to 0.01 eV (1.1%), a wider cell (where the site was the same) by 0.006 eV (0.5%), and more held layers by 0.04 eV (3.5%), where the percentages are of those energies' mean size. The film is taken to be this form of the crystal, though it may grow in another, or be amorphous.", "method": "Plane-wave PAW DFT in our DFT code. rev-vdW-DF2 made the structures and vibrations, from starts that learned potentials proposed, and r²SCAN+rVV10, optB88-vdW and RPBE are single points on those structures. optB88-vdW is close kin to rev-vdW-DF2, so their agreement shows little, and RPBE has no dispersion, so it binds large fragments too weakly. A star marks what is adsorbed. Each fragment is alone in its cell on a clean face, where a film that grows is crowded and rough. Energies are electronic, with no zero-point energy unless they say so. The slab is Ti32Si64, with its lowest 40 atoms held, in a cell of 1.82 nm² by 27.5 Å, with a dipole correction. Its k-mesh is 2×2 shifted for structures and 2×2 shifted for energies, which are extrapolated from a Gaussian smearing of 0.2 eV. Each energy had a search for lower electronic states. rev-vdW-DF2's also tested for a magnet, and the other methods have spin only where it found one. Wavenumbers are with the slab held still, so by the reduced mass the stretch of a bond to one of its atoms is too low, by up to about half where that atom is much the lighter. Reactants and products are each at their lowest found, and apart, from runs that aren't among those timed here. For a metal complex that any cycle doses, a whole silane, H2, O2, O3 and N2O, that is only among the forms in which it lands from the gas. Free molecules and solids were relaxed in rev-vdW-DF2 too, in cells and meshes of their own, and each method has one cutoff for them and the slab. Atoms count as bonded within 1.22 times the sum of their covalent radii plus 0.1 Å, and hollows of different stacking aren't told apart.", "search": "The learned potential PET-MAD began 18 scans and 40 guesses with the bonds half made, and refined the lowest, which it also tried at 24 other places. Another learned potential climbed from 32 copies of the lowest tops. DFT tried 2 of the lowest paths, and a lower one may exist. Moves between sites and conformers are taken to be faster than the step. One calculator jumped between all these structures, which is the likely cause of any warning on its trajectory's energy.", "known_errors": ["Against 15 barriers of small molecules on Ru, Rh, Ir and NiAl, derived from measurements (three are those of functionals that match molecular beams, one of them RPBE), the mean absolute error was 0.41 eV (46% of the mean size) in rev-vdW-DF2, 0.50 (55%) in r²SCAN+rVV10, 0.35 (39%) in optB88-vdW and 0.16 (18%) in RPBE. On average rev-vdW-DF2 put the 7 from the gas 0.56 eV (77%) too low, the 5 splittings on the surface 0.29 eV (31%) too low and the 3 recombinations 0.28 eV (22%) too high. In rev-vdW-DF2, 29 differences between them of over 0.2 eV (0.87 on average) were 58% off, and 86% had the right sign. So rev-vdW-DF2 missed our pass mark (0.2 eV and 25%, with differences under 50% off and 85% right in sign). RPBE met it. Trends between faces are barely tested. No measured case had a halogen, a precursor or a large ligand, or was on Mo or a silicide.", "In all 26 whole reactions that were checked against tabulated enthalpies (of metal halides, carbonyls and RuO₄), all four methods put the way from the gaseous precursor to the film too far uphill, by a mean 1.6 to 1.9 eV a molecule (47% to 57% of the mean size). Their spread doesn't show this error, and how it's shared among the steps is unknown.", "A random 162 steps were searched again on PET-MAD alone, about three times as hard and from another seed. In rev-vdW-DF2 its top was over 0.1 eV lower (about 14% of a typical barrier) in 24, and that much higher in 11. Only 10 of the lower ones were converged saddles that lead to the products, and those were at most 0.5 eV lower.", "As a test of the program alone, VASP made r²SCAN+rVV10 single points on the same structures for 1099 steps of smaller fragments without spin. Its barriers differed from our DFT code's by a mean 0.004 eV (0.6% of their mean size), and by at most 0.03."], "outcome": "The top is a saddle that was converged on DFT's forces, with a negative curvature along its mode. DFT relaxations from its two sides gave the structures before and after it. Those could stop at 0.05 eV/Å, so either may be a shelf and no true minimum.", "top_above_the_reactants_eV": {"rev-vdW-DF2": 0.13, "r²SCAN+rVV10": 0.08, "optB88-vdW": 0.19, "RPBE": 0.13, "range": "0.11 eV, 83% of their mean size (0.11 eV without RPBE)"}, "top_above_the_free_molecule_eV": {"rev-vdW-DF2": -0.54, "r²SCAN+rVV10": -0.63, "optB88-vdW": -0.62, "RPBE": 0.5, "range": "1.13 eV, 197% of their mean size (0.09 eV without RPBE)", "signs": "differ, but only by RPBE's"}, "reaction_energy_eV": {"rev-vdW-DF2": -0.83, "r²SCAN+rVV10": -0.86, "optB88-vdW": -0.74, "RPBE": -0.53, "range": "0.33 eV, 45% of their mean size (0.12 eV without RPBE)", "signs": "agree"}, "rates": {"about": "By transition-state theory, at kT/h over the highest in free energy of the top and the two sides, with no tunnelling, diffusion or count of equivalent paths. Where two fragments meet, a constant is per site, and is to be multiplied by both coverages. The adsorbate's atoms vibrate harmonically on a rigid slab, with imaginary modes and those under 50 cm⁻¹ raised to that, which understates the entropy of what is loosely bound.", "°C": [200, 300, 400], "forward": {"rev-vdW-DF2_zero_point_change_to_the_top_eV": 0.0, "rev-vdW-DF2_prefactor_over_the_top_at_300_°C_per_s": "2.5e+12", "log10_rate_constant_per_s": {"rev-vdW-DF2": [11.0, 11.2, 11.4], "r²SCAN+rVV10": [11.5, 11.7, 11.8], "optB88-vdW": [10.4, 10.7, 11.0], "RPBE": [11.0, 11.2, 11.4], "range": [1.1, 1.0, 0.8], "range_without_RPBE": [1.1, 1.0, 0.8]}}, "backward": {"rev-vdW-DF2_zero_point_change_to_the_top_eV": -0.01, "rev-vdW-DF2_prefactor_over_the_top_at_300_°C_per_s": "6.8e+12", "log10_rate_constant_per_s": {"rev-vdW-DF2": [2.7, 4.5, 5.7], "r²SCAN+rVV10": [2.9, 4.7, 5.9], "optB88-vdW": [3.1, 4.8, 6.0], "RPBE": [6.0, 7.2, 8.0], "range": [3.3, 2.7, 2.3], "range_without_RPBE": [0.4, 0.3, 0.3]}}, "from_the_gas": {"about": "Of an ideal gas that is trapped at every collision, and then either leaves or takes this step, on 15 sites a nm².", "collisions_per_site_and_s_at_10_Pa": [5600.0, 5100.0, 4700.0], "log10_chance_per_collision": {"rev-vdW-DF2": [-0.2, -0.7, -1.2], "r²SCAN+rVV10": [0.0, -0.2, -0.7], "optB88-vdW": [0.0, -0.3, -0.7], "RPBE": [-10.8, -9.7, -9.0], "range": [10.8, 9.5, 8.3], "range_without_RPBE": [0.2, 0.5, 0.5]}}}, "in_rev-vdW-DF2": {"apart": {"Ti(CH3)2Cp2*": "no bond to the slab", "Ti(CH3)Cp2*": "Ti to 1 Si", "CH3*": "C to 1 Si"}, "along_the_path": {"before": {"eV_against_the_top_on_the_structures_mesh": -0.11, "parting_Ti1–C2_Å": 2.63, "bonded": "C to 1 Si"}, "top": {"eV_against_the_top_on_the_structures_mesh": 0.0, "parting_Ti1–C2_Å": 2.84, "bonded": "C to 1 Si"}, "after": {"eV_against_the_top_on_the_structures_mesh": -0.04, "parting_Ti1–C2_Å": 3.14, "bonded": "C to 1 Si"}}, "at_the_top": {"bonds_to_the_slab_Å": {"C2–Si(s)": [1.96]}, "own_bonds_Å": {"Ti1–C6": 2.19, "Ti1–C10": 2.38, "Ti1–C12": 2.37, "C10–C12": 1.42, "Ti1–C14": 2.36, "C12–C14": 1.41, "Ti1–C16": 2.35, "C14–C16": 1.43, "Ti1–C18": 2.38, "C10–C18": 1.42, "C16–C18": 1.42, "Ti1–C20": 2.35, "Ti1–C22": 2.37, "C20–C22": 1.42, "Ti1–C24": 2.37, "C22–C24": 1.41, "Ti1–C26": 2.38, "C24–C26": 1.43, "Ti1–C28": 2.38, "C20–C28": 1.42, "C26–C28": 1.41}, "bader_charge_e": -0.33, "bader_charges_e": {"Ti1": 1.62, "C2": -0.69, "C6": -0.37, "C10": -0.14, "C12": -0.16, "C14": -0.14, "C16": -0.14, "C18": -0.11, "C20": -0.15, "C22": -0.12, "C24": -0.16, "C26": -0.15, "C28": -0.1}, "work_function_eV": {"clean": 4.68, "with_it": 3.86}, "moment_of_the_cell_μB": 0.48, "largest_move_of_a_slab_atom_Å": 0.12, "wavenumbers_cm-1": "70i 33 35 42 50 65 77 81 104 157 171 193 210 233 263 266 276 293 327 351 421 463 467 537 589 594 596 597 687 718 759 794 800 805 809 817 827 828 830 831 835 896 899 900 907 1004 1005 1011 1014 1053 1054 1056 1060 1108 1125 1126 1133 1249 1251 1348 1361 1362 1366 1367 1379 1402 1407 1423 1425 1432 1433 2798 2890 2914 2984 3003 3035 3093 3102 3125 3128 3131 3133 3142 3155 3156 3167", "structure_Å": "Ti1 0.00 0.00 3.91; C2 -1.20 1.21 1.64; H3 -1.41 2.23 1.97; H4 -0.10 1.07 1.49; H5 -1.59 0.48 2.38; C6 -1.52 1.20 4.92; H7 -2.54 0.85 4.69; H8 -1.40 1.16 6.01; H9 -1.44 2.26 4.62; C10 -1.78 -1.56 3.67; H11 -2.78 -1.23 3.42; C12 -0.76 -1.92 2.75; H13 -0.84 -1.90 1.66; C14 0.39 -2.29 3.48; H15 1.33 -2.61 3.05; C16 0.09 -2.15 4.87; H17 0.76 -2.36 5.69; C18 -1.25 -1.71 4.98; H19 -1.78 -1.49 5.91; C20 1.77 0.51 5.37; H21 1.76 0.13 6.39; C22 2.34 -0.13 4.24; H23 2.84 -1.09 4.24; C24 2.12 0.69 3.11; H25 2.42 0.46 2.08; C26 1.43 1.86 3.55; H27 1.12 2.69 2.92; C28 1.23 1.75 4.94; H29 0.74 2.49 5.57; Si(s) -2.21 0.75 0.03"}}, "notes": ["Ti(CH3)2Cp2* is taken as it lands from the gas, with no full bond from its Ti to the slab. A form with one may be much lower, and may be the one in which it lands on another face.", "Whatever has over nine atoms other than H is in a wider cell than the rest. Each energy is taken against its own cell's clean slab.", "In RPBE the reactant lies above the free molecule at this structure, so that method's rates here mean little.", "The top's structure and vibrations were found without spin. Its single point has spin, which lowers it by 0.04 eV in rev-vdW-DF2."], "run_times": ["a search for a fragment's poses with the learned potential PET-MAD (125 atoms): 930 s on 16 vCPUs (AMD EPYC).", "a search for a step's saddles with the learned potential PET-MAD (125 atoms): 2,451 s on 16 vCPUs (AMD EPYC).", "rev-vdW-DF2 search for a saddle and its ends in our DFT code, with the learned potential PET-MAD choosing the steps, 2 runs (125 atoms): 3,081 to 9,228 s each on 16 vCPUs (AMD EPYC, Intel Xeon).", "rev-vdW-DF2 relaxation of a slab in our DFT code (96 atoms): 48 s on 16 vCPUs (AMD EPYC).", "rev-vdW-DF2 single point on a slab in our DFT code, with a search for lower electronic states, 4 runs (96 to 125 atoms): 40 to 310 s each on 16 vCPUs (AMD EPYC).", "r²SCAN+rVV10 single point on a slab in our DFT code, with a search for lower electronic states, 3 runs (96 to 125 atoms): 135 to 286 s each on 16 vCPUs (AMD EPYC).", "optB88-vdW single point on a slab in our DFT code, with a search for lower electronic states, 3 runs (96 to 125 atoms): 49 to 208 s each on 16 vCPUs (AMD EPYC, Intel Xeon).", "RPBE single point on a slab in our DFT code, with a search for lower electronic states, 3 runs (96 to 125 atoms): 27 to 165 s each on 16 vCPUs (AMD EPYC, Intel Xeon).", "searches for saddles and their ends with a learned potential, and not DFT (125 atoms): 15 s on one shared H100.", "rev-vdW-DF2 force constants of an adsorbate by finite differences in our DFT code, 10 runs (125 atoms): 810 to 2,501 s each on 16 vCPUs (AMD EPYC, Intel Xeon)."]}